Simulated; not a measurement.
{"reaction": "GeCl3(Me-amd) → GeCl3 + Me-amd", "what": "Loss of Me-amd from trichloro(N,N'-dimethylacetamidinato)germane as a radical, in the gas", "ligands": {"Me-amd": "N,N'-dimethylacetamidinato"}, "about": "Each species is calculated as one uncharged molecule in vacuum, in its lowest form found, whatever its form in a real solid, liquid or vapour. Molecules are chosen to fill series, and some have never been made.", "series": ["Loss of Me-amd from MCl3(Me-amd) as a radical, in the gas", "Loss of X from GeCl3X as a radical, in the gas"], "method": {"program": "The DFT code, in Gaussian basis sets, with all electrons and scalar relativity (X2C).", "structures": "Shapes, conformers and spins were searched with the learned potential OrbMol-v2. The lowest few of each spin were then relaxed in PBE0-D3(BJ), which also gave the harmonic vibrations. That used x2c-TZVPPall on C and H, and the energies' basis on other atoms.", "energies": "Single points on those structures, each with a search for lower electronic states, in x2c-TZVPPall (quadruple zeta from K on) with added diffuse functions, and with no counterpoise correction. Open shells are unrestricted, and so is a singlet where that lowers it. Each species has the spin that is lowest in ωB97M-V, which is the main method. ωB97M(2) is a double hybrid.", "CCSD(T)": "On restricted Hartree–Fock orbitals, in x2c-TZVPPall, plus MP2's change on going to x2c-QZVPPall with added diffuse functions. Hf to Hg instead have cc-pwCVTZ-PP and cc-pwCVQZ-PP, with core potentials. The valence is correlated, with any shells just under it, and the rest is frozen. It isn't extrapolated to a complete basis. Where CCSD(T)'s reference wasn't Hartree–Fock's lowest determinant, both runs of MP2 kept that reference, by maximum overlap. ", "thermal_terms": "An ideal gas at 1 bar, of rigid rotors with PBE0-D3(BJ)'s unscaled harmonic vibrations. The entropy of modes under about 100 cm⁻¹ is damped by Grimme's formula. Only one conformer counts, so entropies and free energies of floppy molecules are rough. All the methods share these terms, and the spin–orbit shift.", "charges_and_bond_orders": "Intrinsic charges and spin populations come from the DFT code's own form of intrinsic atomic orbitals, and bond orders are Wiberg–Mayer indices in similar orbitals.", "spin_orbit_coupling": "Only degenerate radicals' first-order lowering is counted, from their PBE0 orbitals, or for a free atom from the DFT code's built-in PBE atom."}, "check_against_measurements": "This reaction counts as unchecked, as the check had too few cases like it. On 36 measured main-group bond enthalpies (nearly all to H, halogens or alkyls, and none of them to Ga or In), ωB97M-V is off by a mean of 10 kJ/mol (3.1%), and passes the marks that were set beforehand.", "check_of_the_search": "Of 139 random reactions that were searched again, with 2.5 times the effort and other random starts, 0 of 263 species and 2 of 32 saddles came out over 4 kJ/mol lower. The largest fall in a barrier was 41 kJ/mol (13%). The reaction enthalpies moved by a mean of 0.1 kJ/mol (0.04%). That leaves out 1 whose repeat hadn't ended.", "doubts": ["Some of these results are doubtful; see the notes after them."], "products_less_reactants": {"enthalpy_at_298_K_kJ_per_mol": {"ωB97M-V": 318.0, "PBE0-D3(BJ)": 310.2, "r²SCAN-D4": 293.9, "ωB97M(2)": 336.2, "CCSD(T)": 331.9}, "agreement": "The 5 values agree on its sign. They span 42 kJ/mol, or 13% of ωB97M-V's.", "its_parts_kJ_per_mol": {"ωB97M-V electronic energy": 332.1, "spin–orbit shift": 0.0, "PBE0-D3(BJ) zero-point energy": -14.0, "heating to 298 K": 0.0}, "PBE0-D3(BJ)_entropy_at_298_K_J_per_mol_K": 195, "ωB97M-V_Gibbs_energy_at_1_bar_kJ_per_mol": {"298 K": 260, "500 K": 219, "700 K": 178}, "D3(BJ)_dispersion's_part_of_PBE0's_value_kJ_per_mol": 20.8}, "the_broken_bond_in_PBE0-D3(BJ)": {"ligand": "Me-amd", "binds": "by 2 of its 2 possible donor atoms", "distances_Å": {"Ge–N": [1.898, 2.088]}, "sum_of_those_bonds'_orders": 1.06, "ligand's_intrinsic_charge_e": -0.1, "ligand's_Bader_charge_e": -0.4, "electronic_energy_to_part_the_unrelaxed_fragments_kJ_per_mol": 390, "their_relaxation_afterwards_kJ_per_mol": {"the rest": -17, "the ligand": -50}}, "ceilings_on_the_rate": {"method": "A rough ceiling, as no path was searched: the equilibrium constant, times the rate at which the two products would rejoin if every collision of hard spheres 5 Å across did so, and at most kT/h. A barrier to rejoining, a change of spin or the need to line up makes the real rate lower, perhaps by powers of ten. It's the forward rate alone, in the high-pressure limit, so a small molecule at a reactor's pressure can be far slower, and a surface far faster. The rates aren't checked against measurements, and an error of 10 kJ/mol changes one 8-fold at 300 °C. The methods share their entropies, whose error can be tenfold too, and isn't in the spread.", "200 °C": {"log10_of_the_rate_per_s": {"ωB97M-V": -15.0, "PBE0-D3(BJ)": -14.2, "r²SCAN-D4": -12.4, "ωB97M(2)": -17.0, "CCSD(T)": -16.6}, "spread_across_methods_in_powers_of_ten": 4.7, "in_ωB97M-V": {"set_by": "the products' parting", "ΔH_kJ_per_mol": 316, "log10_of_the_prefactor_of_exp(−ΔH/RT)_per_s": 19.9}}, "300 °C": {"log10_of_the_rate_per_s": {"ωB97M-V": -8.9, "PBE0-D3(BJ)": -8.2, "r²SCAN-D4": -6.7, "ωB97M(2)": -10.6, "CCSD(T)": -10.2}, "spread_across_methods_in_powers_of_ten": 3.9, "in_ωB97M-V": {"set_by": "the products' parting", "ΔH_kJ_per_mol": 315, "log10_of_the_prefactor_of_exp(−ΔH/RT)_per_s": 19.8}}, "400 °C": {"log10_of_the_rate_per_s": {"ωB97M-V": -4.6, "PBE0-D3(BJ)": -4.0, "r²SCAN-D4": -2.7, "ωB97M(2)": -6.0, "CCSD(T)": -5.7}, "spread_across_methods_in_powers_of_ten": 3.3, "in_ωB97M-V": {"set_by": "the products' parting", "ΔH_kJ_per_mol": 314, "log10_of_the_prefactor_of_exp(−ΔH/RT)_per_s": 19.8}}}, "species": [{"species": "GeCl3(Me-amd)", "name": "trichloro(N,N'-dimethylacetamidinato)germane", "formula": "C4H9Cl3GeN2", "spin": "singlet", "starts_relaxed": {"by the learned potential": 24, "by DFT, until clearly higher": 1}, "in_PBE0-D3(BJ)": {"bonds_to_the_centre": [{"ligand": "Cl", "count": 1, "distances_Å": {"Ge–Cl": 2.199}, "bond_order": 0.75, "relaxed_force_constant_N_per_m": 186, "ligand's_intrinsic_charge_e": -0.37}, {"ligand": "Cl", "count": 2, "distances_Å": {"Ge–Cl": 2.155}, "bond_order": 0.83, "relaxed_force_constant_N_per_m": 221, "ligand's_intrinsic_charge_e": -0.32}, {"ligand": "Me-amd", "count": 1, "binds": "by 2 of its 2 possible donor atoms", "distances_Å": {"Ge–N": [1.898, 2.088]}, "sum_of_those_bonds'_orders": 1.06, "ligand's_intrinsic_charge_e": -0.1}], "angles_degrees": {"Cl–Ge–Cl": [98, 114], "Cl–Ge–N": [92, 96, 120, 161], "N–Ge–N": [65]}, "centre's_charge_e": {"intrinsic": 1.11, "Bader": 2.08}, "dipole_moment_D": 7.22, "highest_filled_level_eV": -7.09, "orbital_gap_eV": 5.84, "zero_point_energy_kJ_per_mol": 357.9, "entropy_at_298_K_J_per_mol_K": 503, "strongest_harmonic_infrared_bands_[cm⁻¹,km/mol]": [[422, 172], [1432, 66], [1539, 243], [1707, 203], [3026, 68]], "atoms_Å": "Ge 0.000 0.000 0.000; Cl -1.631 0.477 -1.396; Cl -0.384 1.527 1.471; Cl 1.665 0.421 -1.302; C -1.586 -2.656 -0.097; N -0.522 -1.795 0.331; C 0.473 -2.090 1.185; C 0.609 -3.424 1.818; N 1.227 -1.049 1.325; C 2.404 -0.867 2.111; H -1.210 -3.540 -0.621; H -2.212 -2.096 -0.789; H -2.212 -2.979 0.740; H 1.469 -3.471 2.481; H 0.712 -4.189 1.046; H -0.293 -3.655 2.388; H 2.253 -0.051 2.822; H 3.244 -0.599 1.466; H 2.671 -1.766 2.671"}}, {"species": "GeCl3", "name": "germanium trichloride", "formula": "Cl3Ge", "spin": "doublet", "⟨S²⟩_in_ωB97M-V": 0.754, "starts_relaxed": {"by the learned potential": 16, "by DFT, until clearly higher": 3}, "in_PBE0-D3(BJ)": {"bonds_to_the_centre": [{"ligand": "Cl", "count": 3, "distances_Å": {"Ge–Cl": 2.149}, "bond_order": 0.96, "relaxed_force_constant_N_per_m": 230, "ligand's_intrinsic_charge_e": -0.26}], "angles_degrees": {"Cl–Ge–Cl": [109]}, "centre's_charge_e": {"intrinsic": 0.78, "Bader": 1.49}, "centre's_intrinsic_spin_population": 0.59, "dipole_moment_D": 1.15, "highest_filled_level_eV": -7.64, "orbital_gap_eV": 2.95, "zero_point_energy_kJ_per_mol": 9.8, "entropy_at_298_K_J_per_mol_K": 336, "strongest_harmonic_infrared_bands_[cm⁻¹,km/mol]": [[128, 3], [162, 4], [379, 9], [418, 183]], "atoms_Å": "Ge 0.000 0.000 0.000; Cl 1.586 -1.138 -0.899; Cl 0.638 2.044 0.179; Cl -0.378 -0.783 1.965"}}, {"species": "Me-amd", "name": "the neutral radical of the N,N'-dimethylacetamidinato ligand", "formula": "C4H9N2", "smiles": "C[N]C(C)=NC", "spin": "doublet", "⟨S²⟩_in_ωB97M-V": 0.786}], "notes_on_the_results": {"doubts": ["The DFT code warned of Me-amd in CCSD(T) (reference not lowest), so that method's value is less sure."]}, "run_times": ["search over shapes, conformers and spins, with the learned potential OrbMol-v2, 3 runs (4 to 19 atoms): 15 to 117 s each on 4 vCPUs (AMD EPYC).", "PBE0-D3(BJ) relaxations and vibrations, in the DFT code (19 atoms): 416 s on 8 vCPUs (AMD EPYC).", "single points in four functionals, with PBE0's charges and bond orders, in the DFT code (19 atoms): 168 s on 8 vCPUs (AMD EPYC).", "PBE0-D3(BJ) relaxations and vibrations, in the DFT code, 2 runs (4 to 15 atoms): 69 to 241 s each on 4 vCPUs (AMD EPYC).", "single points in four functionals, with PBE0's charges and bond orders, in the DFT code, 2 runs (4 to 15 atoms): 41 to 68 s each on 4 vCPUs (AMD EPYC).", "CCSD(T) in a triple-zeta basis, and MP2 in a quadruple-zeta one, in the DFT code (19 atoms): 28 s on one H200.", "CCSD(T) in a triple-zeta basis, and MP2 in a quadruple-zeta one, in the DFT code (4 atoms): 48 s on 8 vCPUs (AMD EPYC).", "CCSD(T) in a triple-zeta basis, and MP2 in a quadruple-zeta one, in the DFT code, 2 runs (15 atoms): 464 to 522 s each on 16 vCPUs (AMD EPYC).", "PBE0-D3(BJ) single points of the two unrelaxed fragments, in the DFT code (15 atoms): 11 s on 8 vCPUs (AMD EPYC)."]}